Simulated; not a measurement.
{"formula": "YPtSi3", "space_group": "I4mm", "property": "relaxed structure and formation energy", "method": {"name": "r²SCAN", "program": "dft", "known_error": "On alloys and other crystals with few anions or none in our tests, it missed measured formation enthalpies by 0.05 eV per atom and volumes by 1.5% on average. Its competing phases and elements may have used any of our builds. Put on one zero, their energies agreed within 0.13 meV per atom in nine of ten, but about one magnetic run in fifty ended in another state."}, "notes": ["A learned potential took the relaxation's first steps, and DFT finished it. No distortion of lower symmetry was looked for, except any that an order of spins or orbitals brings, so the crystal may be unstable against one.", "The values with spin–orbit coupling rest on a further run, with no atom moved. All the others leave it out.", "The hull is built from a list of measured and predicted phases of these elements, in the same method. Most of those were relaxed by a learned potential and then loosely by DFT, which in a few left the potential's cell as it was.", "In our tests the cohesive energies of 22 transition metals missed by 0.4 eV per atom on average, and a compound carries its elements' errors in proportion.", "The states at the Fermi level are averaged over about 0.1 eV.", "A label such as Si1 counts that element's sites, in the structure's order.", "The formation energy is relative to hcp Y (ferromagnetic in r²SCAN, unlike the real metal; the moments lower that metal by about 40 meV per Y atom), fcc Pt and diamond Si."], "values": {"formation_energy_eV_per_atom": -0.764, "energy_above_hull_meV_per_atom": 75, "cohesive_energy_eV_per_atom": 5.52, "band_gap_eV": 0.0, "states_at_fermi_level_per_eV_per_atom": 0.29, "unenhanced_sommerfeld_coefficient_mJ_per_K2_per_mol_of_atoms": 0.69, "density_g_per_cm3": 7.08, "volume_Å3_per_atom": 17.28, "magnetic_order": "none", "formation_energy_with_spin_orbit_eV_per_atom": -0.761, "band_gap_with_spin_orbit_eV": 0.0, "states_at_fermi_level_with_spin_orbit_per_eV_per_atom": 0.3, "dimensions_of_bonding": 3, "is_polar": true, "nearest_neighbours_Å": {"Pt–Si": 2.36, "Y–Si": 3.1}, "neighbours": {"Y": "12 Si (4 at 3.10, 4 at 3.15 and 4 at 3.30 Å) and 5 Pt (4 at 3.32 and 1 at 3.38 Å) [1 more Si at 3.82 Å]", "Pt": "5 Si (1 at 2.36 and 4 at 2.41 Å) and 5 Y (4 at 3.32 and 1 at 3.38 Å)", "Si1": "1 Pt at 2.36 Å, 4 Si at 2.49 Å and 4 Y at 3.15 Å", "Si2": "2 Pt at 2.41 Å, 2 Si at 2.49 Å and 4 Y (2 at 3.10 and 2 at 3.30 Å) [4 more Si at 3.01 Å]"}, "lowest_mixture_of_other_formulas": [{"formula": "Y2Pt3Si5", "space_group": "Ibam", "share_of_atoms": 0.5, "formation_energy_eV_per_atom": -1.024, "structure_is_by_analogy": true}, {"formula": "Y2PtSi3", "space_group": "P6/mmm", "share_of_atoms": 0.3, "formation_energy_eV_per_atom": -1.089, "structure_is_by_analogy": true}, {"formula": "Si", "share_of_atoms": 0.2}], "energy_above_that_mixture_meV_per_atom": 75}, "structure": {"cell": {"a": 4.251, "c": 9.562}, "sites": [["Y", "2a", 0, 0, 0], ["Pt", "2a", 0, 0, 0.3538], ["Si", "2a", 0, 0, 0.6001], ["Si", "4b", 0, 0.5, 0.2361]], "relaxed_in": "r²SCAN", "before_relaxation": {"source": "a calculated one from the Alexandria database", "space_group": "I4mm", "cell": {"a": 4.291, "c": 9.527}, "sites": [["Y", "2a", 0, 0, 0], ["Pt", "2a", 0, 0, 0.355], ["Si", "2a", 0, 0, 0.6037], ["Si", "4b", 0, 0.5, 0.2364]]}}, "notes_on_the_results": {"notes": ["Another structure of this formula, one built by analogy in space group Cmmm, lies 36 meV per atom below the crystal. That structure has a formation energy of −0.800 eV per atom and 18.0 Å³ per atom, and is listed with 10 atoms in its primitive cell. On its own mesh of k-points, that structure's gap is zero in r²SCAN.", "The relaxed crystal is itself among the listed phases, one built by analogy with a form of CePtSi₃.", "No lower state came from starting with parallel or opposed spins."]}, "run_times": {"relaxation_and_ground_state": ["The learned potential PET-MAD, first guess at the structure, which DFT may not use (5 atoms): 12 s on 4 vCPUs (AMD EPYC).", "r²SCAN single point, 11 runs: from 7 s (5 atoms, 8×8×8 k-mesh, light settings) to 33 s (10 atoms, 216 k-points, spin-polarised, light settings) on 4 vCPUs (Intel Xeon), summing to 2.7 min.", "r²SCAN single point (10 atoms, 256 k-points, spin-polarised, light settings): 13 s on 16 vCPUs (Intel Xeon).", "r²SCAN relaxation, 2 runs (5 atoms, 5 steps): 19 s (512 k-points) and 33 s (1,024 k-points) on 4 vCPUs (Intel Xeon).", "r²SCAN single point with band energies (5 atoms, 512 k-points, bands at 284 k-points): 22 s on 4 vCPUs (Intel Xeon).", "r²SCAN single point with density of states (5 atoms, 243 k-points, 1,944-point k-mesh for the density of states): 24 s on 4 vCPUs (Intel Xeon).", "r²SCAN+SOC single point with density of states (5 atoms, 243 k-points, 1,944-point k-mesh for the density of states): 13 s on 16 vCPUs (AMD EPYC).", "Together these used 25 vCPU-minutes."]}}